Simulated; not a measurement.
{"formula": "K2MnGeTe4", "space_group": "I-42m", "property": "effective masses", "method": {"name": "r²SCAN+rVV10 without spin–orbit coupling or phonons, as the bare bands' conductivity masses, averaged over each edge's carriers at 300 K", "program": "The DFT code and BoltzTraP2 26.3.1", "known_error": "We have no test on magnets, whose masses depend strongly on the functional."}, "notes": ["A carrier's mass is the harmonic mean over directions.", "The distance to the next band is the least at one k-point, among the states within 0.1 eV of the edge.", "The masses are averaged over magnetic domains.", "Spin–orbit coupling on its heavy atoms can change the masses markedly.", "The moments are held in their order, which a real crystal may have lost at 300 K. Another order, even of nearly the same energy, can halve or double a heavy mass.", "The remaining notes are on the crystal's structure and ground state.", "Without a U, the gap in r²SCAN+rVV10 of a compound with moments on an open d shell can be several times too narrow.", "With spin–orbit coupling a gap in r²SCAN+rVV10 is usually too narrow, so it needn't be nearer the real one than the gap without.", "r²SCAN+rVV10 can choose the wrong magnetic order, or give one to a crystal that really has none."], "caution": "Some of these results are doubtful; see the notes after them.", "values": {"electron_mass_mₑ": 0.39, "electron_masses_by_direction_mₑ": {"in the ab plane": 0.38, "along c": 0.42}, "electron_density_of_states_mass_mₑ": 0.38, "effective_density_of_conduction_states_at_300_K_per_cm3": 5.9e+18, "distance_to_the_next_conduction_band_of_its_spin_eV": 0.84, "hole_mass_mₑ": 1.4, "hole_masses_by_direction_mₑ": {"in the ab plane": 1.4, "along c": 1.3}, "hole_density_of_states_mass_mₑ": 3.8, "effective_density_of_valence_states_at_300_K_per_cm3": 1.9e+20, "distance_to_the_next_valence_band_of_its_spin_eV": 0.01}, "structure": {"cell": {"a": 8.522, "c": 7.056}, "sites": [["K", "4c", 0, 0.5, 0], ["Mn", "2a", 0, 0, 0], ["Ge", "2b", 0, 0, 0.5], ["Te", "8i", 0.1685, 0.1685, 0.2668]], "relaxed_in": "r²SCAN+rVV10", "starting_structure": "a calculated one from the Alexandria database"}, "ground_state": {"method": "r²SCAN+rVV10", "program": "dft", "energy_above_hull_meV_per_atom": 0, "magnetic_order": "antiferromagnetic"}, "notes_on_the_results": {"notes": ["The gap of these bands, 0.72 eV, is well under HSE06's, 1.21, so their edges may be other states than the real ones, or have other shapes.", "The magnetic cell is twice as large as the crystal's primitive cell. That folds the bands, so the next band can be the same one, brought from another wavevector."]}, "run_times": {"this_property": ["r²SCAN+rVV10 single point with band energies, 7 runs (16 atoms, 108 k-points, spin-polarised): from 39 s (bands at 1 k-point) to 8.6 min (bands at 320 k-points) on 16 vCPUs (Intel Xeon), summing to 23 min.", "BoltzTraP2, band interpolation and Boltzmann transport (16 atoms, 10 bands, 577 irreducible k-points): 14 s on 4 vCPUs (AMD EPYC).", "Together these used 6.1 vCPU-hours."]}}